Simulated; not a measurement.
{"formula": "GdNi2", "space_group": "Fd-3m", "property": "electric field gradients and quadrupole couplings", "method": {"name": "r²SCAN", "program": "our DFT code", "known_error": "In our tests on 74 crystals, none a known magnet or with a U, 83 quadrupole couplings lay typically 10% from the measured ones, but small ones can be far off, and in four salts with nearly degenerate d orbitals Fe's Mössbauer splittings were mostly 1.6 to 3 times too large."}, "notes": ["The gradients are for atoms at rest. Vzz is the tensor's principal value of largest size. A coupling is the size of eQVzz/h, for the isotope's tabulated quadrupole moment Q (Stone, IAEA, INDC(NDS)-0833, 2021).", "Spin–orbit coupling is left out, which can move the gradients at and beside Gd. In our tests it moved some heavy elements' by next to nothing, and Bi's in Bi₂Se₃ by over half.", "The gradient at Ni is less sure than the known error says. In our repeats of gradients over 0.3 × 10²¹ V/m² that passed our other checks, our DFT code's and VASP's sizes differed by over a quarter at 17 of 48 sites of Ni and 12 of 44 of Ir, against 4% of all others.", "The gradients are those of the magnetic state, whose order, uneven filling of the orbitals or slight distortion can give a site a gradient or an asymmetry that the structure's symmetry forbids. Where it makes a site's atoms differ, the largest is given. An NQR line leaves out the hyperfine field of that order, which would split it.", "The remaining notes are on the crystal's structure and ground state.", "r²SCAN can choose the wrong magnetic order in a metal."], "values": {"sites": {"Gd": {"Vzz_1e21_V_per_m2": 0.0}, "Ni": {"Vzz_1e21_V_per_m2": -3.42, "asymmetry": 0.0, "Vzz_axis": "along ⟨111⟩", "isotope": "61Ni", "quadrupole_coupling_size_MHz": 13.4, "highest_NQR_line_MHz": 6.7}}}, "structure": {"origin_choice": 2, "cell": {"a": 7.146}, "sites": [["Gd", "8a", 0.125, 0.125, 0.125], ["Ni", "16d", 0.5, 0.5, 0.5]], "relaxed_in": "r²SCAN", "starting_structure": "a calculated one from the Materials Project"}, "ground_state": {"method": "r²SCAN", "program": "our DFT code", "energy_above_hull_meV_per_atom": 0, "magnetic_order": "ferromagnetic"}, "notes_on_the_results": {"notes": ["Among the atoms of Ni, Vzz lies along 4 different directions.", "By Löwdin's projections, Ni's d orbitals hold 8.84 electrons, and dxy + dx²−y² − (dxz + dyz)/2 − dz² is +0.07, with z along the axis of Vzz. These counts move charge from anions to cations, so they compare only between sites with like neighbours, and to about 0.03 electron. A positive imbalance makes Vzz more positive, but uneven p orbitals, which aren't counted, often outweigh it."]}, "run_times": {"this_property": ["Our DFT code, r²SCAN single point with electric field gradients (6 atoms, 16×16×16 k-mesh, spin-polarised): 20 s on 16 vCPUs (AMD EPYC).", "Our DFT code, r²SCAN single point with electric field gradients (6 atoms, 13×13×13 k-mesh, spin-polarised): 87 s on 4 vCPUs (AMD EPYC).", "Our DFT code, r²SCAN single point (6 atoms, 1,024 k-points, spin-polarised): 34 s on 4 vCPUs (AMD EPYC).", "Together these used 13 vCPU-minutes."]}}